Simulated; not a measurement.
{"formula": "Zr2Rh5ZnB2", "space_group": "P4/mbm", "property": "electric field gradients and quadrupole couplings", "method": {"name": "r²SCAN", "program": "dft", "known_error": "In our tests on 74 crystals, 83 quadrupole couplings of various elements lay typically 10% from the measured ones, and within 25% four times in five, though small ones can be far off."}, "notes": ["The gradients are for atoms at rest. Vzz is the tensor's principal value of largest size. A coupling is the size of eQVzz/h, for the isotope's tabulated quadrupole moment Q (Stone, IAEA, INDC(NDS)-0833, 2021). A site's number counts its element's sites in the structure's order."], "caution": "Some of these results are doubtful; see the notes after them.", "values": {"sites": {"Zr": {"Vzz_1e21_V_per_m2": -4.2, "asymmetry": 0.01, "isotope": "91Zr", "quadrupole_coupling_size_MHz": 17.9, "highest_NQR_line_MHz": 5.36}, "Rh1": {"Vzz_1e21_V_per_m2": -6.69, "asymmetry": 0.27}, "Rh2": {"Vzz_1e21_V_per_m2": -4.05, "asymmetry": 0.72}, "Zn": {"Vzz_1e21_V_per_m2": 1.68, "asymmetry": 0.0, "isotope": "67Zn", "quadrupole_coupling_size_MHz": 4.95, "highest_NQR_line_MHz": 1.48}, "B": {"Vzz_1e21_V_per_m2": -0.36, "asymmetry": 0.52, "Vzz_axis": "along c", "isotope": "11B", "quadrupole_coupling_size_MHz": 0.349, "highest_NQR_line_MHz": 0.182}}}, "structure": {"cell": {"a": 9.208, "c": 3.16}, "sites": [["Zr", "4g", 0.1758, 0.6758, 0], ["Rh", "2c", 0, 0.5, 0.5], ["Rh", "8j", 0.0708, 0.2174, 0.5], ["Zn", "2a", 0, 0, 0], ["B", "4g", 0.376, 0.876, 0]], "relaxed_in": "r²SCAN", "starting_structure": "a calculated one from the Alexandria database"}, "ground_state": {"method": "r²SCAN", "program": "dft", "energy_above_hull_meV_per_atom": 1, "magnetic_order": "none"}, "notes_on_the_results": {"notes": ["By Löwdin's projections, B's p orbital along the axis of Vzz holds 0.90 electrons, and the two across it 0.88 each on average. These counts move charge from anions to cations, so they compare only between sites with like neighbours, and to about 0.03 electron. In our tests an imbalance of under 0.2 electron followed the gradient poorly.", "At Zr, Rh1, Rh2 and Zn, a coarser mesh of k-points may change the gradient by up to a quarter, or by 0.04 × 10²¹ V/m² where it is small."]}, "run_times": {"this_property": ["r²SCAN single point with electric field gradients, 2 runs (20 atoms): 8 s (324 k-points) and 16 s (700 k-points) on 16 vCPUs (AMD EPYC).", "r²SCAN single point (20 atoms, 324 k-points): 18 s on 16 vCPUs (AMD EPYC).", "Together these used 11 vCPU-minutes."]}}